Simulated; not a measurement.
{"film": "amorphous InGaZnO₄ of low density (4.75 g/cm³)", "defect": "an oxygen vacancy", "method": "Plane-wave PAW DFT in VASP 6.6.1, with the potentials In_d, Ga_d_GW, Zn, O and H, at 450 eV, in a periodic amorphous cell of about 72 metal atoms, made self-consistent at the one k-point (¼, ¼, ¼). Each run begins with a rough one in PBEsol, which in a charged cell gives a BRMIX warning, as it starts from neutral atoms. Every run is a single point at a structure that r²SCAN relaxed in our DFT code, in a cell that a learned potential had quenched. A defect's structure is a minimum from a search about one site. It needn't be the lowest there, nor its charge the stable one. The cell has one defect for about 100 O, and a uniform background cancels any charge. Its O are matched to the perfect film's by the least movement, which also names any vacant site, and a distance from the defect is from the nearest of that site and its H. The O K edge is the absorption of X-rays by one O's 1s electron, in the dipole approximation, as the mean of three polarisations. The cell is made self-consistent, without spin, with a whole 1s electron or half of one taken from that O and from the cell, in the meta-GGA r²SCAN or LAK. With that density held, the empty levels are found at four special k-points. A line's energy is its level, plus the cost in total energy of the whole hole in the same functional, plus one constant for each method, which puts crystalline ZnO's highest peak at 537.6 eV, the median of seven published spectra, which span 1.1 eV. Lines are Gaussians, 1 eV wide at half height, and there are no vibrations or excitations of a second electron. Everything is for 528 to 548 eV. The edge is where the cross-section first reaches 0.25 Mb, the mean energy is weighted by it, and a peak is a maximum that stands out by 3% of the highest. An initial-state shift is the depth of r²SCAN's 1s level with no hole, less the mean in the perfect cell. For that, the levels of the half of the atoms that lie furthest from the defect are aligned with the perfect cell's. The O is the hydroxyl's, or at a vacancy the one within 4 Å whose level the vacancy changes most, up or down. It's compared with the O at the same site of the perfect film. A film's spectrum would be the mean over all its O. In, Ga and Zn count as bonded to O within 2.65, 2.35 and 2.5 Å, and to H within 2.45, 2.2 and 2.25, and H to O within 1.3.", "film's_making": "The film is modelled by 8 cubic, periodic and stoichiometric cells of 168 atoms, with no surface and no hydrogen of their own. A learned potential cooled each from a melt, at 10 K/ps from 1,900 to 700 K, in a swollen box that it then released, which left it less dense, with wider voids. r²SCAN relaxed the cells to zero pressure, though a cube keeps a shear stress of about 1 GPa, and aged them: it put a vacancy (neutral, and +2) or a proton at each O, or a hydride beside each metal atom, relaxed, undid that and relaxed again, and kept any form that was over 0.04 eV lower with no O–O or metal–metal bond. A wider search can still find lower ones. A sputtered or ALD film isn't made so, and its structure may differ.", "known_errors": "At three sites in r²SCAN with a whole hole, a 3×3×3 mesh in place of the four k-points changed the cross-section by 1% on average, and moved the edge and peaks by at most 0.1 eV, though a faint peak can come or go. No larger cell was tried, and no second code has repeated a spectrum.", "lab_check": "Six measured peaks of crystalline β-Ga₂O₃, In₂O₃ and Mg(OH)₂ were compared with our nearest ones. On the scale that we had fixed beforehand, from the highest peaks of ZnO and MgO, r²SCAN's with a whole hole were 1.0 eV off on average, or 30% of the peaks' spacing, which misses our bar of 15%. That matched different peaks of MgO, so after seeing the spectra we set the scale here on ZnO alone. On it the miss is 0.5 eV (15%) with a whole hole in either functional, which is no fresh test. Half a hole does as well on the oxides, but gives no separate first peak in the hydroxide. The heights weren't checked, and we found no measured spectrum of a film like these or of a defect.", "series": "O K edges: oxygen vacancies in amorphous InGaZnO₄ of low density (4.75 g/cm³)", "cell": {"name": "cell 6, site 164", "atoms_with_no_defect": "In24 Ga24 Zn24 O96", "side_Å": 13.84, "film's_density_g/cm³": 4.75}, "charge": "0", "metals_about_the_vacant_site_in_the_perfect_film": "In3", "atoms_within_4_Å_of_the_defect_or_described_below,_by_their_numbers_in_this_cell,_xyz_in_Å": "the vacant site: 0.00 0.00 0.00; In 20: 0.95 1.37 -0.57; In 17: 0.40 -0.62 1.79; In 16: -2.02 0.82 0.64; O 144: -1.06 2.46 -0.38; O 125: -1.18 0.72 2.52; O 112: -0.27 -2.76 -0.92; O 155: 2.70 0.34 1.16; O 157: -1.23 -2.07 1.92; O 138: 0.33 1.63 -2.71; O 114: 1.74 -2.27 1.43; Ga 39: 1.54 -2.84 -0.28; O 161: -0.90 -1.00 -3.10; O 122: 2.72 0.89 -1.81; O 103: -3.34 -0.19 -0.57; O 74: 1.88 2.97 0.64; Zn 56: 0.73 -0.14 -3.53; O 118: 2.77 -2.03 -1.40; In 13: -1.59 -3.48 0.49; O 78: 1.50 -0.68 3.57; In 7: 3.90 -0.31 -0.53; Ga 46: -0.88 -2.81 -2.70", "O": "atom 125", "is": "the most changed O within 4 Å", "neighbours_(and_how_many_O_each_metal_has)": "Zn at 1.91 Å (4 O), In at 2.07 Å (4 O), In at 2.20 Å (5 O)", "from_the_defect_Å": 2.87, "in_the_perfect_film": "Zn at 1.91 Å (4 O), In at 2.10 Å (5 O), In at 2.19 Å (6 O)", "moved_from_there_Å": 0.05, "initial-state_shift_in_r²SCAN_eV": -0.11, "of_which_the_change_from_the_perfect_film_eV": 0.22, "absorption_in_the_perfect_film": {"cross-section_in_Mb_at_every_0.5_eV_from_528_eV": {"r²SCAN, whole hole": "0.00 0.00 0.00 0.00 0.02 0.07 0.19 0.39 0.57 0.71 0.93 1.12 1.02 0.79 0.62 0.57 0.58 0.57 0.50 0.49 0.59 0.64 0.59 0.55 0.53 0.48 0.44 0.43 0.42 0.44 0.45 0.41 0.39 0.40 0.40 0.38 0.36 0.36 0.35 0.35 0.37", "r²SCAN, half a hole": "0.00 0.00 0.00 0.01 0.05 0.13 0.26 0.39 0.49 0.66 0.95 1.16 1.15 0.94 0.78 0.75 0.76 0.68 0.57 0.62 0.72 0.75 0.72 0.70 0.64 0.58 0.56 0.53 0.54 0.54 0.51 0.47 0.47 0.48 0.47 0.44 0.42 0.41 0.39 0.39 0.41", "LAK, whole hole": "0.00 0.00 0.00 0.00 0.03 0.08 0.21 0.41 0.61 0.79 0.97 1.07 0.95 0.76 0.60 0.54 0.55 0.51 0.44 0.45 0.56 0.61 0.57 0.55 0.52 0.46 0.43 0.43 0.42 0.43 0.45 0.42 0.39 0.38 0.38 0.36 0.35 0.34 0.33 0.34 0.37"}, "peaks_in_eV_(and_Mb)": {"r²SCAN, whole hole": "533.6 (1.13), 538.4 (0.64)", "r²SCAN, half a hole": "533.7 (1.19), 538.4 (0.75)", "LAK, whole hole": "533.4 (1.07), 538.4 (0.61)"}, "edge_eV": {"r²SCAN, whole hole": 531.16, "r²SCAN, half a hole": 530.98, "LAK, whole hole": 531.1}, "mean_energy_eV": {"r²SCAN, whole hole": 538.3, "r²SCAN, half a hole": 538.42, "LAK, whole hole": 538.22}}, "absorption_with_the_defect": {"cross-section_in_Mb_at_every_0.5_eV_from_528_eV": {"r²SCAN, whole hole": "0.00 0.00 0.00 0.01 0.06 0.25 0.49 0.57 0.52 0.57 0.67 0.74 0.78 0.77 0.76 0.68 0.59 0.56 0.53 0.50 0.55 0.62 0.59 0.54 0.49 0.44 0.42 0.40 0.39 0.41 0.43 0.43 0.42 0.43 0.41 0.39 0.37 0.37 0.37 0.37 0.39", "r²SCAN, half a hole": "0.00 0.00 0.00 0.04 0.17 0.41 0.62 0.60 0.56 0.62 0.72 0.79 0.85 0.89 0.88 0.81 0.75 0.69 0.61 0.61 0.71 0.76 0.73 0.66 0.58 0.54 0.51 0.48 0.48 0.49 0.49 0.48 0.50 0.50 0.48 0.44 0.43 0.41 0.40 0.42 0.44", "LAK, whole hole": "0.00 0.00 0.00 0.01 0.08 0.28 0.48 0.54 0.56 0.65 0.69 0.73 0.75 0.75 0.71 0.62 0.56 0.53 0.48 0.47 0.54 0.59 0.57 0.53 0.46 0.42 0.42 0.40 0.39 0.41 0.43 0.43 0.42 0.41 0.40 0.37 0.36 0.35 0.34 0.36 0.39"}, "peaks_in_eV_(and_Mb)": {"r²SCAN, whole hole": "531.4 (0.57), 534.1 (0.78), 538.6 (0.62), 543.2 (0.44)", "r²SCAN, half a hole": "531.1 (0.64), 534.6 (0.89), 538.5 (0.76), 544.3 (0.50)", "LAK, whole hole": "534.4 (0.75), 538.5 (0.59), 543.2 (0.44)"}, "edge_eV": {"r²SCAN, whole hole": 530.5, "r²SCAN, half a hole": 530.19, "LAK, whole hole": 530.44}, "mean_energy_eV": {"r²SCAN, whole hole": 538.31, "r²SCAN, half a hole": 538.25, "LAK, whole hole": 538.23}}, "change_from_the_perfect_film_eV": {"edge": {"r²SCAN, whole hole": -0.66, "r²SCAN, half a hole": -0.79, "LAK, whole hole": -0.65}, "mean energy": {"r²SCAN, whole hole": 0.01, "r²SCAN, half a hole": -0.17, "LAK, whole hole": 0.01}}, "run_times": ["r²SCAN ground state, with core levels and field gradients, in VASP, 2 runs (167 to 168 atoms): 815 to 1,453 s each on 16 vCPUs (AMD EPYC, Intel Xeon).", "r²SCAN single point with a core hole, and its absorption at that density, in VASP, 2 runs (167 to 168 atoms): 3,381 to 3,401 s each on 16 vCPUs (Intel Xeon).", "r²SCAN single point with half a core hole, and its absorption at that density, in VASP, 2 runs (167 to 168 atoms): 3,149 to 3,661 s each on 16 vCPUs (AMD EPYC, Intel Xeon).", "LAK single point with a core hole, and its absorption at that density, in VASP, 2 runs (167 to 168 atoms): 2,695 to 3,315 s each on 16 vCPUs (AMD EPYC, Intel Xeon).", "LAK ground state, with core levels and field gradients, in VASP, 2 runs (167 to 168 atoms): 980 to 1,203 s each on 16 vCPUs (AMD EPYC)."]}